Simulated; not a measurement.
{"formula": "Ba3Cr2NbO9", "space_group": "P-3m1", "property": "orbital make-up of the electronic states", "method": {"name": "r²SCAN+U (U = 1 eV on Cr), with Löwdin's projections of the states", "program": "our DFT code", "known_error": "In our tests on eleven compounds of Cr to Ni, VASP's U, which acts on other orbitals than our DFT code's, gave the d states 1 to 9 points more of the valence edge, in one made the lowest empty state another band's, and moved the d states' centre up by up to 0.4 eV and the anion's p down by up to 0.6 in the five where those were compared, while another choice of orbitals often changes a share by 10 to 60% of itself."}, "notes": ["Our DFT code projects the states on free atoms' orbitals, made orthogonal by Löwdin's method, and our own script averages over energy, so counts and shares are approximate.", "A shell's centre is the mean energy of the middle 80% of its filled states, over all its element's atoms, and its marks are the means around their 10% and 90% points. Its count includes its share of the bonds, so a formally empty shell has one too.", "What a shell has below the lowest energy that is counted, as in the 2s bands of N, O and F, is left out, so its count can be short.", "Energies are from the Fermi level, and states are counted down to −12 eV, or −17 for Ba 5p. A shell may have gaps between its marks, so its centre is a mean and needn't be a level. Weight in a distant band can pull a mark far out, and the centre too.", "The U lowers the filled states of the shell that it acts on and raises the empty ones, so these figures depend on its size.", "Densities of states are of both spins, and are converged to about 5%, except beside narrow peaks and in dips. Those at the Fermi level are averaged over about 0.1 eV, so beside a steep edge they take in its tail.", "The rest of the states lies in shells that aren't named, such as most elements' outer s, or in no orbital, as between the atoms. Most metals' empty p shells aren't projected on, so their neighbours' counts and shares take in part of that weight.", "The empty d shell of Ba is projected on for the shares, and not for the counts.", "The d shell of Ba is wide enough to take in part of the neighbours' states, so its weight at the Fermi level can be too high.", "These states are calculated without spin–orbit coupling, which would split Ba 5p.", "The remaining notes are on the crystal's structure and ground state.", "r²SCAN+U can choose the wrong magnetic order, or give one to a crystal that really has none."], "caution": "The crystal's structure or ground state is in some doubt; see the notes after the results.", "values": {"filled_shells": {"Ba 5p": {"electrons_per_atom": 5.9, "centre_eV": -10.74, "lower_mark_eV": -11.1, "upper_mark_eV": -8.5}, "Cr 3d": {"electrons_per_atom": 4.0, "centre_eV": -2.92, "lower_mark_eV": -4.8, "upper_mark_eV": -0.4}, "Nb 4d": {"electrons_per_atom": 2.7, "centre_eV": -4.3, "lower_mark_eV": -6.4, "upper_mark_eV": -2.7}, "O 2p": {"electrons_per_atom": 5.1, "centre_eV": -2.84, "lower_mark_eV": -5.0, "upper_mark_eV": -1.1}}, "states_at_the_fermi_level_per_eV_per_atom": 0.1, "mean_states_per_eV_per_atom_in_ranges_from_the_fermi_level": {"−1.5 to 0 eV": 0.52, "−0.3 to 0 eV": 0.42, "0 to 0.3 eV": 0.22, "0 to 1.5 eV": 0.044}, "shares_at_the_fermi_level_percent": {"Cr 3d": 51, "O 2p": 43, "Ba 5d": 3, "the rest": 3}, "states_at_the_fermi_level_per_eV_per_atom_of_its_element": {"Ba 5d": 0.015, "Cr 3d": 0.39, "Nb 4d": 0.005, "O 2p": 0.072}}, "structure": {"cell": {"a": 5.645, "c": 6.922}, "sites": [["Ba", "1a", 0, 0, 0], ["Ba", "2d", "1/3", "2/3", 0.3263], ["Cr", "2d", "1/3", "2/3", 0.8421], ["Nb", "1b", 0, 0, 0.5], ["O", "3e", 0.5, 0, 0], ["O", "6i", 0.1671, 0.8329, 0.6671]], "relaxed_in": "r²SCAN+U (U = 1 eV on Cr)", "starting_structure": "a calculated one from the Alexandria database"}, "ground_state": {"method": "r²SCAN+U", "program": "our DFT code", "energy_above_hull_meV_per_atom": 46, "magnetic_order": "antiferromagnetic", "kind_of_order_is_decided_in_this_method": false}, "notes_on_the_results": {"notes": ["Within 1.5 eV of the Fermi level the density of states, per eV and atom and averaged over about 0.1 eV, is highest (0.99) at the lower end of that range. Unaveraged, it is under 0.002, as in a gap or a very light band, from about +0.33 to +1.67 eV.", "The remaining notes are on the crystal's structure and ground state.", "The magnetic order is undecided, since the states that were compared may fill their orbitals differently.", "In its magnetic order, a distortion strains the crystal by up to 0.9% and shifts atoms by up to 0.03 Å, which is averaged out in the structure that is given.", "The electrons with a U may settle in several states, and this is the lowest that a search found in this cell.", "The ground state's Fermi level lies about 0.3 eV below a gap of about 1.4 eV, with 2 holes between them for every 30 atoms.", "The crystal comes out as a metal with its U, which suits insulators: a U favours moments, and an order of charges or orbitals that would open a gap can be missed."]}, "run_times": {"this_property": ["Our DFT code, r²SCAN+U single point with density of states, 2 runs (30 atoms, 7×7×7 k-mesh, 14×14×14 k-mesh for the density of states, spin-polarised): 7.0 to 8.2 min each on 16 vCPUs (AMD EPYC).", "Of these, the runs added for the analysis of the shells (methods run: r²SCAN+U) used 1.9 vCPU-hours.", "Of these, the runs added for the analysis of the Fermi level (methods run: r²SCAN+U) used 2.2 vCPU-hours.", "A calculation may also rest on runs that weren't added for it."]}}